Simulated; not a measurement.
{"material": "amorphous Pr₀.₆Ga₀.₄O₁.₅ on Si", "family": "amorphous insulators on silicon, germanium and other cubic channels", "design": {"channel": "Si", "host": "Pr", "guest": "Ga", "share": 0.4, "nitrogen": 0}, "what": "one cell of amorphous Pr₀.₆Ga₀.₄O₁.₅", "formula": "Ga16Pr24O60", "method": "Quenched from the melt with the learned potential PET-MAD, which also gave the vibrations, and relaxed with its cell in r²SCAN (our DFT code). The gap with vibrations is from one snapshot, so its difference from the gap at rest is noisy. A gap is at Γ. It passes over one filled level for every 20 anions, and up to as many empty ones that are spread over fewer than ten atoms. The optical permittivity is from r²SCAN in VASP.", "check_against_measurements": {"summary": "This method failed its check, against internal photoemission from one group on 12 channels and photoemission from seven groups on silicon. Between channels, a change in the insulator's conduction edge over the channel's valence edge was 0.68 eV off (root mean square), where 0.5 was allowed and predicting no change gives 0.70. A change of insulator was 0.69 eV off for electrons, against 0.64, and 0.87 for holes, against 0.92. Without silica, both were about twice as far off as predicting no change. Against internal photoemission, the conduction edges of insulators other than silica lay 0.5 eV too low on silicon, on average, and 0.5 eV too high on germanium. Barriers for holes were 0.7 eV too high on average, and Al₂O₃'s and HfO₂'s on silicon 0.9 to 2.3 eV too high. Nine of the alloy channels weren't compared, SiGe among them. The channel's gap, which the barrier for electrons subtracts, is unchecked, as are the density, the permittivity and the bonds.", "properties": {}}, "known_limit": "Where our DFT code holds a lanthanide's 4f shell in the core, it uses pslibrary's PAW files with an added f projector. That projector was set by agreement with VASP, so a repeat in VASP isn't wholly independent.", "caveats": ["The learned potential treated Pr as La. DFT has Pr with its 4f shell in the core, so the edges leave out any 4f levels.", "By our own rule, a cell is partly crystallised if its cations' strongest Bragg peak is over half a perfect crystal's. Glassy ones have 0.15 to 0.4 of it, and some lie between.", "The hybrid's gaps of these glasses can miss those of real films by about 2 eV either way. Silica's is 9.9 eV against a measured 8.9 (Afanas'ev and Stesmans, 2000)."], "quench_ps": 13.8, "partly_crystallised": false, "density_g_cm3": 6.075, "optical_permittivity_zz": 3.909, "gap_ev": {"r2scan": 3.544, "hse06": 4.534, "dielectric_dependent_pbe0": 5.321, "dielectric_dependent_pbe0_with_vibrations": 4.91}, "cations": {"Ga": {"anions_around": 4.25, "median_bond_angstrom": 1.862}, "Pr": {"anions_around": 7.0, "median_bond_angstrom": 2.475}}, "largest_force_left_ev_angstrom": 0.142, "structure_from_learned_potential": {"lattice_angstrom": [[11.614, 0.0, 0.0], [0.0, 11.614, 0.0], [0.0, 0.0, 11.614]], "sites_fractional": [["O", 0.5503, 0.4134, 0.4742], ["Ga", 0.512, 0.3881, 0.3262], ["Pr", 0.4995, 0.9349, 0.907], ["Ga", 0.9092, 0.0144, 0.2204], ["O", 0.2506, 0.8299, 0.8059], ["O", 0.4835, 0.3709, 0.0386], ["O", 0.1252, 0.7145, 0.0524], ["Ga", 0.0057, 0.8171, 0.0564], ["Ga", 0.1823, 0.9367, 0.8956], ["Pr", 0.1208, 0.5514, 0.4938], ["O", 0.1692, 0.3534, 0.2696], ["O", 0.9662, 0.4352, 0.4623], ["Ga", 0.0292, 0.7861, 0.6205], ["Pr", 0.3486, 0.8243, 0.6237], ["O", 0.4849, 0.7366, 0.9791], ["O", 0.741, 0.8991, 0.6004], ["O", 0.8045, 0.0659, 0.7525], ["O", 0.7666, 0.4885, 0.0187], ["Pr", 0.8146, 0.0774, 0.9606], ["O", 0.6899, 0.9266, 0.921], ["Pr", 0.3201, 0.7436, 0.108], ["Ga", 0.2795, 0.2423, 0.2805], ["O", 0.9802, 0.6372, 0.6447], ["O", 0.608, 0.0684, 0.3117], ["O", 0.3675, 0.634, 0.7411], ["Pr", 0.578, 0.5624, 0.1142], ["O", 0.9468, 0.4757, 0.2041], ["Pr", 0.8174, 0.3383, 0.1572], ["O", 0.2385, 0.659, 0.305], ["Ga", 0.8684, 0.591, 0.9518], ["O", 0.1735, 0.7511, 0.5623], ["O", 0.6766, 0.1421, 0.5326], ["Pr", 0.61, 0.7343, 0.5319], ["O", 0.715, 0.2381, 0.0101], ["O", 0.3438, 0.3601, 0.811], ["O", 0.8489, 0.4016, 0.7183], ["O", 0.3458, 0.2543, 0.5767], ["Ga", 0.3921, 0.6356, 0.344], ["O", 0.434, 0.2483, 0.3139], ["O", 0.4834, 0.1315, 0.9293], ["O", 0.4263, 0.5026, 0.2627], ["Pr", 0.4711, 0.0792, 0.4713], ["Pr", 0.1795, 0.6367, 0.8248], ["O", 0.8813, 0.7464, 0.9862], ["Pr", 0.4139, 0.4477, 0.633], ["O", 0.5317, 0.5226, 0.8803], ["Ga", 0.8382, 0.9009, 0.4715], ["O", 0.4202, 0.6405, 0.5001], ["O", 0.6371, 0.385, 0.2256], ["Ga", 0.8482, 0.5564, 0.674], ["O", 0.4897, 0.8863, 0.4847], ["O", 0.2043, 0.1453, 0.3833], ["Pr", 0.6771, 0.3827, 0.8624], ["O", 0.2874, 0.0217, 0.5893], ["O", 0.0762, 0.2033, 0.5879], ["O", 0.7792, 0.9896, 0.1394], ["O", 0.2817, 0.9019, 0.2495], ["O", 0.0094, 0.6813, 0.3891], ["O", 0.7552, 0.7955, 0.3913], ["Ga", 0.3922, 0.4427, 0.9345], ["O", 0.8613, 0.0319, 0.3774], ["O", 0.9753, 0.1869, 0.8745], ["O", 0.2913, 0.5544, 0.9873], ["O", 0.2985, 0.1546, 0.1446], ["O", 0.1287, 0.3426, 0.9894], ["Pr", 0.7229, 0.3567, 0.5471], ["Pr", 0.0089, 0.0611, 0.7179], ["Pr", 0.0142, 0.2655, 0.3839], ["Pr", 0.1257, 0.4953, 0.1183], ["O", 0.9633, 0.1587, 0.1751], ["Ga", 0.3413, 0.0019, 0.1487], ["Pr", 0.3764, 0.1692, 0.7701], ["O", 0.9881, 0.9008, 0.5175], ["Ga", 0.7321, 0.1289, 0.3805], ["O", 0.9929, 0.8597, 0.754], ["Ga", 0.2222, 0.1593, 0.5405], ["O", 0.7828, 0.6112, 0.8106], ["O", 0.5721, 0.7688, 0.7377], ["Ga", 0.6806, 0.0407, 0.6586], ["Pr", 0.132, 0.8346, 0.3578], ["O", 0.4793, 0.7254, 0.2409], ["Pr", 0.0479, 0.3661, 0.7984], ["O", 0.5839, 0.347, 0.6955], ["O", 0.7503, 0.5722, 0.5484], ["O", 0.527, 0.0374, 0.6939], ["O", 0.4955, 0.9778, 0.1178], ["O", 0.9978, 0.8842, 0.2049], ["O", 0.7148, 0.6684, 0.1981], ["Pr", 0.638, 0.8623, 0.221], ["O", 0.8055, 0.2667, 0.3625], ["O", 0.01, 0.5309, 0.9127], ["O", 0.2922, 0.9351, 0.0109], ["Pr", 0.7894, 0.8145, 0.8024], ["Pr", 0.8463, 0.6028, 0.3377], ["Ga", 0.4926, 0.668, 0.8338], ["O", 0.0386, 0.9523, 0.9711], ["Pr", 0.1172, 0.1598, 0.0298], ["O", 0.1686, 0.4881, 0.6831], ["O", 0.1915, 0.0854, 0.8352], ["Pr", 0.5322, 0.1955, 0.1122]]}, "structure_after_r2scan": {"lattice_angstrom": [[11.04, -0.324, 0.094], [-0.324, 11.849, -0.1], [0.094, -0.1, 11.415]], "sites_fractional": [["O", 0.5479, 0.4402, 0.4735], ["Ga", 0.4805, 0.3871, 0.3373], ["Pr", 0.507, 0.9269, 0.8999], ["Ga", 0.8978, 0.0003, 0.2091], ["O", 0.2833, 0.8547, 0.7947], ["O", 0.4562, 0.323, 0.9818], ["O", 0.1287, 0.7376, 0.0035], ["Ga", 0.0079, 0.8355, 0.0356], ["Ga", 0.2093, 0.9558, 0.8875], ["Pr", 0.1269, 0.5906, 0.473], ["O", 0.14, 0.3008, 0.251], ["O", 0.007, 0.4797, 0.3506], ["Ga", 0.0194, 0.7915, 0.5988], ["Pr", 0.3916, 0.8255, 0.6111], ["O", 0.4745, 0.7376, 0.9836], ["O", 0.7481, 0.8843, 0.6024], ["O", 0.8033, 0.0836, 0.7542], ["O", 0.7351, 0.5134, 0.0433], ["Pr", 0.7892, 0.094, 0.9689], ["O", 0.7074, 0.913, 0.8974], ["Pr", 0.305, 0.7478, 0.107], ["Ga", 0.2604, 0.2121, 0.2903], ["O", 0.0071, 0.6273, 0.6422], ["O", 0.616, 0.1044, 0.3077], ["O", 0.3303, 0.6144, 0.7475], ["Pr", 0.5407, 0.555, 0.108], ["O", 0.9572, 0.5301, 0.1215], ["Pr", 0.8031, 0.3991, 0.2035], ["O", 0.217, 0.6607, 0.2881], ["Ga", 0.8884, 0.5781, 0.977], ["O", 0.1838, 0.7771, 0.5562], ["O", 0.6851, 0.137, 0.5422], ["Pr", 0.6392, 0.6457, 0.4576], ["O", 0.7309, 0.2726, 0.0471], ["O", 0.2979, 0.3684, 0.7952], ["O", 0.8794, 0.3836, 0.6885], ["O", 0.3613, 0.2269, 0.5955], ["Ga", 0.3729, 0.6314, 0.3389], ["O", 0.4138, 0.2406, 0.3414], ["O", 0.5714, 0.1255, 0.9219], ["O", 0.3653, 0.481, 0.2876], ["Pr", 0.4789, 0.0887, 0.4807], ["Pr", 0.1438, 0.6824, 0.8069], ["O", 0.877, 0.7326, 0.0247], ["Pr", 0.379, 0.4447, 0.6239], ["O", 0.5129, 0.5205, 0.895], ["Ga", 0.8478, 0.8902, 0.4667], ["O", 0.4048, 0.64, 0.4949], ["O", 0.5852, 0.3826, 0.2126], ["Ga", 0.8763, 0.5396, 0.6992], ["O", 0.5098, 0.9005, 0.4519], ["O", 0.1698, 0.1328, 0.4029], ["Pr", 0.6689, 0.3926, 0.8871], ["O", 0.2821, 0.9988, 0.5473], ["O", 0.0825, 0.1949, 0.6266], ["O", 0.7603, 0.9592, 0.1349], ["O", 0.3097, 0.9024, 0.2645], ["O", 0.9741, 0.7581, 0.4361], ["O", 0.7528, 0.8009, 0.3611], ["Ga", 0.3349, 0.4207, 0.9458], ["O", 0.8638, 0.0242, 0.3715], ["O", 0.9803, 0.1974, 0.8835], ["O", 0.3216, 0.5469, 0.0481], ["O", 0.2988, 0.1439, 0.1482], ["O", 0.1726, 0.3591, 0.9955], ["Pr", 0.71, 0.3544, 0.5662], ["Pr", 0.9988, 0.0424, 0.7397], ["Pr", 0.0363, 0.3012, 0.4383], ["Pr", 0.1516, 0.4771, 0.1676], ["O", 0.9418, 0.1341, 0.1415], ["Ga", 0.3457, 0.0004, 0.1498], ["Pr", 0.4249, 0.199, 0.7972], ["O", 0.9926, 0.9445, 0.5489], ["Ga", 0.7536, 0.1363, 0.3897], ["O", 0.9845, 0.8253, 0.7542], ["Ga", 0.2223, 0.1415, 0.5645], ["O", 0.7878, 0.5799, 0.8319], ["O", 0.5484, 0.7576, 0.744], ["Ga", 0.6858, 0.0222, 0.6595], ["Pr", 0.1508, 0.9133, 0.3986], ["O", 0.4902, 0.7027, 0.2444], ["Pr", 0.0741, 0.3494, 0.7899], ["O", 0.566, 0.338, 0.7122], ["O", 0.7522, 0.5615, 0.5897], ["O", 0.5191, 0.0155, 0.6923], ["O", 0.5053, 0.9931, 0.1112], ["O", 0.0081, 0.8834, 0.1984], ["O", 0.7312, 0.5699, 0.2948], ["Pr", 0.5973, 0.8967, 0.2607], ["O", 0.8234, 0.281, 0.3891], ["O", 0.0105, 0.5273, 0.8686], ["O", 0.2959, 0.9282, 0.0167], ["Pr", 0.7638, 0.774, 0.7869], ["Pr", 0.8963, 0.6866, 0.2513], ["Ga", 0.4641, 0.6548, 0.8411], ["O", 0.0469, 0.9644, 0.9479], ["Pr", 0.1135, 0.1736, 0.0355], ["O", 0.1765, 0.4227, 0.5531], ["O", 0.227, 0.1041, 0.8457], ["Pr", 0.5395, 0.2004, 0.1177]]}, "run_times": ["r²SCAN and HSE06 on the channel's crystal in our DFT code (8 atoms): 26 s on 16 vCPUs (Intel Xeon).", "melt, quench and vibrations of the glass with PET-MAD, 6 runs (100 atoms): 980 to 1,874 s each on 4 vCPUs (AMD EPYC, Intel Xeon).", "r²SCAN relaxation of the glass in our DFT code, 6 runs (100 atoms): 246 to 1,194 s each on 16 vCPUs (Intel Xeon).", "levels of the glass in our DFT code, once with HSE06 and twice with dielectric-dependent PBE0, 6 runs (100 atoms): 304 to 681 s each on 16 vCPUs (AMD EPYC, Intel Xeon).", "melt and quench of the insulator on the channel with PET-MAD, 10 runs (219 atoms): 520 to 1,505 s each on 16 vCPUs (AMD EPYC, Intel Xeon).", "r²SCAN relaxation of the stack in our DFT code, 10 runs (219 atoms): 236 to 519 s each on 16 vCPUs (Intel Xeon)."]}